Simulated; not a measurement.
{"formula": "NaIn(TeO3)2", "space_group": "Pbca", "property": "relaxed structure and ground state", "method": {"name": "PBE+D3", "program": "dft", "in_general": "The crystal is relaxed with density functional theory in a plane-wave PAW code, using PBE+D3, with spin. That is PBE, a GGA functional, with the D3(BJ) correction for dispersion forces. DFT starts from a learned potential's guess (PET-MAD or PET-OMat) where that lies near the starting structure, and from the starting structure too where the guess goes far. A few collinear magnetic orders are tried wherever a moment survives, and the relaxation keeps the starting symmetry unless such an order lowers it. All this is at 0 K, for perfectly ordered crystals, without zero-point energy, spin–orbit coupling or a Hubbard U."}, "structure": {"cell": {"a": 8.192, "b": 13.693, "c": 10.76}, "sites": [["Na", "8c", 0.1108, 0.1405, 0.2667], ["In", "8c", 0.2085, 0.0144, 0.0026], ["Te", "8c", 0.0352, 0.0846, 0.7206], ["Te", "8c", 0.1488, 0.7455, 0.0164], ["O", "8c", 0.0016, 0.5134, 0.6269], ["O", "8c", 0.0907, 0.7325, 0.6827], ["O", "8c", 0.1016, 0.5325, 0.1352], ["O", "8c", 0.1573, 0.1697, 0.0488], ["O", "8c", 0.1877, 0.5625, 0.8296], ["O", "8c", 0.2333, 0.1385, 0.4743]], "relaxed_in": "PBE+D3", "starting_structure": "a measured one from the Crystallography Open Database", "before_relaxation": {"space_group": "Pbca", "cell": {"a": 8.265, "b": 13.568, "c": 10.673}, "sites": [["Na", "8c", 0.1225, 0.145, 0.2648], ["In", "8c", 0.2052, 0.013, 0.0023], ["Te", "8c", 0.0307, 0.0799, 0.7187], ["Te", "8c", 0.1513, 0.7446, 0.0192], ["O", "8c", 0.0008, 0.5136, 0.6263], ["O", "8c", 0.1062, 0.7336, 0.6857], ["O", "8c", 0.1076, 0.533, 0.1338], ["O", "8c", 0.1596, 0.1678, 0.0417], ["O", "8c", 0.1824, 0.5548, 0.8313], ["O", "8c", 0.2391, 0.139, 0.4761]]}}, "values": {"volume_Å3_per_atom": 15.09, "density_g_per_cm3": 5.38, "formation_energy_eV_per_atom": -1.362, "band_gap_eV": 3.0, "least_direct_gap_eV": 3.0, "magnetic_order": "none"}, "measured": ["Measured at 298 K: a = 8.265 Å, b = 13.568 Å and c = 10.673 Å (Bae et al., Inorganic Chemistry, 2014; COD 4341254). The relaxed volume is 0.8% larger. In the measured cell, the relaxed fractional coordinates put every atom within 0.14 Å of its measured place."], "notes_on_the_results": {"notes": ["Relaxed NaIn(TeO₃)₂: space group Pbca, 80 atoms in the primitive cell, 15.09 Å³ per atom, 5.38 g/cm³", "Neighbours: Na has 8 O at 2.41 to 3.13 Å. In has 6 O at 2.13 to 2.22 Å [InO₆ octahedron, angles 76 to 105°]. Te1 and Te2 have 3 O at 1.88 to 1.93 Å [TeO₃ trigonal pyramid]. O1 has 1 Te at 1.93 Å, 2 In at 2.19 and 2.22 Å and 1 Na at 2.74 Å. O2 has 1 Te at 1.88 Å and 2 Na at 2.46 and 3.13 Å. O3 has 1 Te at 1.93 Å, 1 In at 2.13 Å (Te–O–In 115°) and 2 Na at 2.52 and 3.12 Å. O4 and O6 have 1 Te at 1.91 to 1.93 Å, 1 In at 2.17 to 2.22 Å and 1 Na at 2.41 to 2.45 Å. O5 has 1 Te at 1.93 Å, 1 In at 2.15 Å (Te–O–In 132°) and 1 Na at 2.93 Å. The shortest Na–Te distance is 3.31 Å, Na–In 3.42 Å and In–In 3.44 Å.", "Formation energy: −1.362 eV per atom, from bcc Na (space group Im-3m), fcc In (space group Fm-3m, not its usual form), trigonal Te (space group P3_121) and O₂ molecules.", "Magnetism: no moments survive from a start with parallel spins.", "Band gap (PBE+D3): 3.00 eV, direct, at Γ."]}, "run_times": {"this_calculation": ["The learned potential PET-MAD, first guess at the structure, which DFT may not use (80 atoms): 17 s on 4 vCPUs (AMD EPYC).", "PBE+D3 single point, 2 runs (80 atoms): 33 s (36 k-points) and 1.8 min (12 k-points, spin-polarised) on 16 vCPUs (AMD EPYC).", "PBE+D3 relaxation (80 atoms, 12 k-points, 7 steps): 43 s on 16 vCPUs (AMD EPYC).", "PBE+D3 single point with band energies, 2 runs (80 atoms, 12 k-points): 23 s (bands at 5 k-points) and 91 s (bands at 52 k-points) on 16 vCPUs.", "s-dftd3, D3 dispersion energies at several volumes (80 atoms): 2 s on 4 vCPUs (AMD EPYC).", "Together these used 81 vCPU-minutes."]}}